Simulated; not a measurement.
{"step": "RhCl(CO)* → RhCl* + CO*", "covered_by": "Cl*, 6 in the cell, or 3.8 a nm²", "face": "MnP-type RhSi(011)", "about": "Part of a network of reactions for the thermal atomic layer deposition of RhSi on itself. The slab was cut from the crystal at rev-vdW-DF2's lattice (a = 5.570, b = 3.107, c = 6.393 Å), and is 7.0 Å thick, with its lowest 50% of atoms held and Si outermost. In rev-vdW-DF2 it had the lowest surface energy of 38 endings of 9 low-index faces that aren't polar, each in its smallest cell, at chemical potentials midway between those of the film's equilibria with its two neighbouring solids. In rev-vdW-DF2's tests of this slab with Cl, CO and an adatom, a finer k-mesh than the energies' moved an energy of adsorption by up to 0.02 eV (1.2%), and more held layers by 0.05 eV (3.8%), where the percentages are of those energies' mean size. The film is taken to be this form of the crystal, though it may grow in another, or be amorphous.", "method": "Plane-wave PAW DFT in our DFT code. rev-vdW-DF2 made the structures and vibrations, from starts that learned potentials proposed, and r²SCAN+rVV10, optB88-vdW and RPBE are single points on those structures. optB88-vdW is close kin to rev-vdW-DF2, so their agreement shows little. RPBE has no dispersion, so it binds large fragments too weakly, to the slab and to each other. A star marks what is adsorbed. Energies are electronic, with no zero-point energy unless they say so. PET-MAD ran with D3 dispersion. The slab is Rh48Si48, with its lowest 48 atoms held, in a cell of 1.58 nm² by 25 Å, with a dipole correction. Its k-mesh is 2×2 shifted for structures and 2×2 shifted for energies, which are extrapolated from a Gaussian smearing of 0.2 eV. Each energy had a search for lower electronic states. rev-vdW-DF2's also tested for a magnet, and the other methods have spin only where it found one. In a bond or a structure the slab's atoms are marked (s) and the layer's (l), and z is from the slab's highest atom under the layer alone. Atoms count as bonded within 1.22 times the sum of their covalent radii plus 0.1 Å, and hollows of different stacking aren't told apart. Wavenumbers are with the slab held still, so by the reduced mass the stretch of a bond to one of its atoms is too low, by up to about half where that atom is much the lighter. The layer is held still too, so the stretch of a heavy atom's bond to one of its light atoms can be several times too low. The layer's copies are spectators, and whatever the equation names is added to them. Every structure has that same count, which stay whole on the slab but are arranged anew, and its energy is taken against the layer alone, as its own search arranged it, which needn't be the lowest way. What is added can squeeze the spectators into the rest of a small cell, which can cost more than on a wide face at this coverage. Only a metal atom that is added, bare or in a complex, may bond to spectators, and not if one of its ligands is their like. Any other bond to one counts as another species, and so as another step. Whether such a layer would form, or last at a process's temperature, isn't tested here. Each reactant and product is at its lowest found, in a cell of its own with the whole layer.", "the_layer_alone_in_rev-vdW-DF2": {"copies_by_their_bonds": {"Cl to 1 Si": 6}}, "search": "The learned potential PET-MAD began 18 scans and 40 guesses with the bonds half made, tried tops in 112 further arrangements of the spectators, and refined the lowest. A further search put DFT's top on the clean face among the spectators. DFT tried only the lowest few paths, and a lower one may exist. Moves between sites, of the spectators too, are taken to be faster than the step.", "known_errors": ["Against 15 barriers of small molecules on Ru, Rh, Ir and NiAl, derived from measurements (three are those of functionals that match molecular beams, one of them RPBE), the mean absolute error was 0.41 eV (46% of the mean size) in rev-vdW-DF2, 0.50 (55%) in r²SCAN+rVV10, 0.35 (39%) in optB88-vdW and 0.16 (18%) in RPBE. On average rev-vdW-DF2 put the 7 from the gas 0.56 eV (77%) too low, the 5 splittings on the surface 0.29 eV (31%) too low and the 3 recombinations 0.28 eV (22%) too high. In rev-vdW-DF2, 29 differences between them of over 0.2 eV (0.87 on average) were 58% off, and 86% had the right sign. So rev-vdW-DF2 missed our pass mark (0.2 eV and 25%, with differences under 50% off and 85% right in sign). RPBE met it. Trends between faces are barely tested. No measured case had a halogen, a precursor or a large ligand, or was on Mo or a silicide.", "In all 26 whole reactions that were checked against tabulated enthalpies (of metal halides, carbonyls and RuO₄), all four methods put the way from the gaseous precursor to the film too far uphill, by a mean 1.6 to 1.9 eV a molecule (47% to 57% of the mean size). Their spread doesn't show this error, and how it's shared among the steps is unknown.", "That check is of clean faces. Among spectators only two values were checked, water's binding among O on Ru and CO's barrier to burning among O on Rh (with 0.44 of a layer, against the measured 0.5), and the mean absolute error was 0.18 eV (20% of the mean size) in rev-vdW-DF2, 0.33 (37%) in r²SCAN+rVV10, 0.18 (21%) in optB88-vdW and 0.27 (30%) in RPBE. These are too few for a pass.", "A lower arrangement may exist. A fragment that is no step's reactant has seldom had such a start.", "Of 161 random states and tops on covered faces, a search twice as long from another seed found one lower by over 0.1 eV for 29 (18%), by 1.12 eV at most, and only a higher one for 25. It found one for 1 of the 2 that had none.", "In 14 random cases with no spin in the narrower cells, VASP's r²SCAN+rVV10 gave the saddles' heights over their two ends within 0.008 eV of this program's on average (1.0% of their mean size), and 0.04 eV at worst."], "outcome": "The top is a saddle that was converged on DFT's forces, with a negative curvature along its mode. DFT relaxations from its two sides gave the structures before and after it. Those could stop at 0.05 eV/Å, so either may be a shelf and no true minimum. The Rh–C distance is already 2.84 Å in the minimum before this saddle, which is past what counts as a bond. DFT also followed that first stretch, and its top lies 0.00 eV lower in rev-vdW-DF2, though that is no converged saddle.", "top_above_the_reactants_eV": {"covered": {"rev-vdW-DF2": 1.06, "r²SCAN+rVV10": 1.13, "optB88-vdW": 1.01, "RPBE": 1.06, "range": "0.12 eV, 11% of their mean size (0.12 eV without RPBE)"}, "clean": {"rev-vdW-DF2": 0.98, "r²SCAN+rVV10": 1.0, "optB88-vdW": 0.94, "RPBE": 0.83}}, "top_above_the_products_eV": {"covered": {"rev-vdW-DF2": 0.78, "r²SCAN+rVV10": 0.83, "optB88-vdW": 0.69, "RPBE": 0.68, "range": "0.15 eV, 20% of their mean size (0.14 eV without RPBE)"}, "clean": {"rev-vdW-DF2": 0.37, "r²SCAN+rVV10": 0.3, "optB88-vdW": 0.34, "RPBE": 0.17}}, "reaction_energy_eV": {"covered": {"rev-vdW-DF2": 0.29, "r²SCAN+rVV10": 0.3, "optB88-vdW": 0.32, "RPBE": 0.38, "range": "0.09 eV, 28% of their mean size (0.03 eV without RPBE)", "signs": "agree"}, "clean": {"rev-vdW-DF2": 0.61, "r²SCAN+rVV10": 0.7, "optB88-vdW": 0.59, "RPBE": 0.66}}, "rise_of_the_top_from_the_clean_face_eV": {"rev-vdW-DF2": 0.22, "r²SCAN+rVV10": 0.26, "optB88-vdW": 0.2, "RPBE": 0.57, "range": "0.37 eV, 118% of their mean size (0.06 eV without RPBE)", "signs": "agree"}, "rates": {"about": "By transition-state theory, at kT/h over the highest in free energy of the top and the two sides, with no tunnelling, diffusion or count of equivalent paths. Where two fragments meet, a constant is per site, and is to be multiplied by both coverages. The adsorbate's atoms vibrate harmonically on a rigid slab, with imaginary modes and those under 50 cm⁻¹ raised to that, which understates the entropy of what is loosely bound. They leave out the layer's own vibrations and the entropy of its arrangements.", "°C": [200, 300, 400], "forward": {"rev-vdW-DF2_zero_point_change_to_the_top_eV": -0.02, "rev-vdW-DF2_prefactor_over_the_top_at_300_°C_per_s": "1.8e+12", "log10_rate_constant_per_s": {"rev-vdW-DF2": [1.1, 3.0, 4.4], "r²SCAN+rVV10": [0.3, 2.4, 3.9], "optB88-vdW": [1.6, 3.5, 4.8], "RPBE": [1.1, 3.1, 4.5], "range": [1.3, 1.1, 0.9], "range_without_RPBE": [1.3, 1.1, 0.9]}}, "backward": {"rev-vdW-DF2_zero_point_change_to_the_top_eV": -0.01, "rev-vdW-DF2_prefactor_over_the_top_at_300_°C_per_s": "3.0e+12", "log10_rate_constant_per_s": {"rev-vdW-DF2": [4.2, 5.7, 6.7], "r²SCAN+rVV10": [3.7, 5.2, 6.3], "optB88-vdW": [5.2, 6.4, 7.4], "RPBE": [5.3, 6.5, 7.4], "range": [1.6, 1.3, 1.1], "range_without_RPBE": [1.5, 1.2, 1.1]}}}, "in_rev-vdW-DF2": {"apart": {"RhCl(CO)*": "Rh to 4 Rh and 2 Si; Cl to 1 Rh", "RhCl*": "Rh to 4 Rh and 2 Si; Cl to 1 Rh", "CO*": "C to 2 Rh"}, "along_the_path": {"before": {"eV_against_the_top_on_the_structures_mesh": 0.0, "parting_Rh1–C2_Å": 2.84, "bonded": "Rh to 2 Rh and 2 Si; C to 1 Rh; Cl to 1 Rh"}, "top": {"eV_against_the_top_on_the_structures_mesh": 0.0, "parting_Rh1–C2_Å": 3.26, "bonded": "Rh to 2 Rh and 2 Si; C to 1 Rh; Cl to 1 Rh"}, "after": {"eV_against_the_top_on_the_structures_mesh": -0.27, "parting_Rh1–C2_Å": 3.84, "bonded": "Rh to 2 Rh and 2 Si; C to 2 Rh; Cl to 1 Rh"}}, "at_the_top": {"bonds_to_the_slab_Å": {"Rh1–Si(s)": [2.28, 2.44], "Rh1–Rh(s)": [2.58, 2.88], "C2–Rh(s)": [1.91], "Cl4–Rh(s)": [2.65]}, "own_bonds_Å": {"C2–O3": 1.15, "Rh1–Cl4": 2.28}, "bader_charge_e": -0.75, "bader_charges_e": {"Rh1": -0.21, "C2": 0.95, "O3": -1.09, "Cl4": -0.4}, "work_function_eV": {"the_layer_alone": 5.83, "with_it": 5.8}, "wavenumbers_cm-1": "25 85 103 110 132 137 200 266 313 375 414 1979", "to_the_nearest_spectators_Å": ["O3–Cl(l) 3.14", "Cl4–Cl(l) 3.35", "Cl4–Cl(l) 3.70"], "structure_Å": "Rh1 0.00 0.00 1.27; C2 -2.74 1.76 1.08; O3 -2.89 2.20 2.14; Cl4 1.61 -1.55 1.69; Rh(s) 0.58 -0.06 -1.24; Rh(s) -2.02 1.00 -0.52; Si(s) -1.34 -1.29 -0.05; Si(s) 0.11 2.06 -0.03; Rh(s) 2.66 -2.03 -0.69; Cl(l) -5.99 1.72 2.06; Cl(l) 4.85 -0.81 2.09; Cl(l) 3.78 -4.53 2.05"}}, "doubts": ["Some of these results are doubtful; see the notes after them."], "notes_on_the_results": {"doubts": ["In rev-vdW-DF2 1 of 5 starts of RhCl(CO)* on the clean face didn't stay as they were. The lowest of those became Rh(CO)* + Cl*, 0.10 eV below the given state, which may be short-lived.", "In rev-vdW-DF2 1 of 5 starts of RhCl* on the clean face didn't stay as they were. The lowest of those became Rh* + Cl*, 0.04 eV below the given state, which may be short-lived.", "On a rigid slab the saddle has no imaginary mode, so its lowest one is left out of the rates."]}, "run_times": ["a search for a fragment's layers with the learned potential PET-MAD (116 atoms): 2,883 s on 16 vCPUs (AMD EPYC).", "anneals by molecular dynamics, and relaxations with a learned potential, and not DFT (102 atoms): 100 s on one shared H100.", "relaxations with a learned potential, and not DFT (102 atoms): 1 s on one shared H100.", "rev-vdW-DF2 relaxation of a slab in our DFT code, 4 runs (102 atoms): 67 to 105 s each on 16 vCPUs (AMD EPYC, Intel Xeon).", "rev-vdW-DF2 single point on a slab in our DFT code, with a search for lower electronic states, 4 runs (102 to 106 atoms): 42 to 1,069 s each on 16 vCPUs (AMD EPYC, Intel Xeon).", "a search for a fragment's poses with the learned potential PET-MAD (100 atoms): 955 s on 16 vCPUs (AMD EPYC).", "a search for a step's saddles with the learned potential PET-MAD, 3 runs (100 to 106 atoms): 473 to 2,460 s each on 16 vCPUs (AMD EPYC, Intel Xeon).", "a search for a fragment's poses among spectators with the learned potential PET-MAD (106 atoms): 273 s on 16 vCPUs (AMD EPYC).", "rev-vdW-DF2 search for a saddle and its ends in our DFT code, with the learned potential PET-MAD choosing the steps, 3 runs (106 atoms): 1,424 to 4,191 s each on 16 vCPUs (Intel Xeon).", "r²SCAN+rVV10 single point on a slab in our DFT code, with a search for lower electronic states, 2 runs (102 to 106 atoms): 180 to 259 s each on 16 vCPUs (AMD EPYC, Intel Xeon).", "optB88-vdW single point on a slab in our DFT code, with a search for lower electronic states, 2 runs (102 to 106 atoms): 52 to 65 s each on 16 vCPUs (AMD EPYC, Intel Xeon).", "RPBE single point on a slab in our DFT code, with a search for lower electronic states, 2 runs (102 to 106 atoms): 37 to 38 s each on 16 vCPUs (AMD EPYC, Intel Xeon).", "rev-vdW-DF2 force constants of an adsorbate by finite differences in our DFT code (106 atoms): 628 s on 16 vCPUs (Intel Xeon)."]}